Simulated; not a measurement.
{"formula": "FrRb4Au5", "space_group": "P4/mmm", "property": "Mössbauer parameters", "of": {"nucleus": "197Au"}, "method": {"name": "r²SCAN", "program": "dft", "known_error": "Those of linear gold(I) were 11 to 38% too small, and those of square-planar gold(III) up to 1.9 mm/s off, most of all where the measured one is near zero."}, "notes": ["Spin–orbit coupling is left out, which can move the gradients at and beside Au. In our tests it moved some heavy elements' by next to nothing, and Bi's in Bi₂Se₃ by over half.", "The line was fitted to shifts from −1.47 to +2.45 mm/s, so one outside that range may be further off.", "The remaining notes are on the crystal's structure and ground state.", "Nearly all the compounds of Fr from which the hull is built are copies of like elements' compounds, so a missing competing phase is likelier than usual.", "In an intermetallic compound, boride, carbide or silicide of a transition metal, the gap in r²SCAN can be too wide as well as too narrow."], "values": {"sites": {"Au1": {"isomer_shift_mm_per_s": null, "quadrupole_splitting_mm_per_s": -0.15, "Vzz_1e21_V_per_m2": -1.39, "asymmetry": 0, "Vzz_axis": "along c"}, "Au2": {"isomer_shift_mm_per_s": null, "quadrupole_splitting_mm_per_s": 0.05, "Vzz_1e21_V_per_m2": 0.46, "asymmetry": 0, "Vzz_axis": "along c"}, "Au3": {"isomer_shift_mm_per_s": null, "quadrupole_splitting_mm_per_s": -0.16, "Vzz_1e21_V_per_m2": -1.48, "asymmetry": 0, "Vzz_axis": "along c"}}}, "structure": {"cell": {"a": 4.152, "c": 20.67}, "sites": [["Fr", "1a", 0, 0, 0], ["Rb", "2g", 0, 0, 0.2065], ["Rb", "2g", 0, 0, 0.402], ["Au", "1d", 0.5, 0.5, 0.5], ["Au", "2h", 0.5, 0.5, 0.111], ["Au", "2h", 0.5, 0.5, 0.3039]], "relaxed_in": "r²SCAN", "starting_structure": "a guess, made by putting other elements into another crystal's structure, with its cell estimated from like compounds, by learned potentials and a fit to DFT's volumes"}, "ground_state": {"method": "r²SCAN", "program": "dft", "energy_above_hull_meV_per_atom": 23, "magnetic_order": "none"}, "notes_on_the_results": {"notes": ["The parameters are for atoms at rest. Velocities are for the γ ray of 77.3 keV. The splitting has the sign of eQVzz, for the ground level's tabulated quadrupole moment Q of +547 mb (Stone, IAEA, INDC(NDS)-0833, 2021). A site's number counts its element's sites in the structure's order.", "At Au1 the isomer shift comes out as +8.12 mm/s.", "At Au2 the isomer shift comes out as +8.33 mm/s.", "At Au3 the isomer shift comes out as +8.12 mm/s.", "By Löwdin's projections in the DFT code, Au1's d orbitals hold 9.95 electrons, and dxy + dx²−y² − (dxz + dyz)/2 − dz² is 0.00, with z along the axis of Vzz; Au2's d orbitals hold 9.95 electrons, and dxy + dx²−y² − (dxz + dyz)/2 − dz² is 0.00, with z along the axis of Vzz; Au3's d orbitals hold 9.95 electrons, and dxy + dx²−y² − (dxz + dyz)/2 − dz² is 0.00, with z along the axis of Vzz. These counts move charge from anions to cations, so they compare only between sites with like neighbours, and to about 0.03 electron. A positive imbalance makes Vzz more positive, but uneven p orbitals, which aren't counted, often outweigh it.", "The isomer shift is against a source in Pt, from the density at the nucleus by a straight line that is fitted to the measured shifts of 12 sites. It misses those by nearly a fifth of their range, so the shift isn't given as a value."]}, "run_times": {"this_property": ["r²SCAN single point with electric field gradients (10 atoms, 128 k-points): 29 s on 4 vCPUs (Intel Xeon).", "r²SCAN single point (10 atoms, 128 k-points): 30 s on 4 vCPUs (Intel Xeon).", "Together these used 3.9 vCPU-minutes."]}}